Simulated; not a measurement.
{"material": "amorphous SiO₂/largely crystalline HfO₂ with an oxide layer of Sn, at 3.6×10¹⁴ cations/cm²", "family": "thinner and thicker dipole layers between amorphous silica and largely crystalline hafnia", "design": {"dopant": "Sn", "codopant": null, "share": 50, "cations": 4}, "added_cations_1e14_per_cm2": {"Sn": 3.63}, "method": "Learned potentials made this structure. NEP89 quenched the two films, and PET-MAD relaxed them, and then, with every mass set to 25 u, melted the middle of the stack at 5000 K, held it at 3200 K for 4.5 ps, cooled it to 1400 K in 9 ps and then to 100 K, and relaxed it. r²SCAN at 500 eV (PAW, Γ point, dipole correction) then relaxed it for up to 12 steps, towards 0.12 eV/Å. Atoms tagged 0 stayed where the potentials put them, and those tagged 2 moved as one body. The undoped stacks' and crystalline oxides' values were calculated beforehand in the DFT code, with the same PAW files. A threshold shift is the vacuum step of a blank, which is the same stack with a layer of HfO₂, less this stack's. The blank's layer has as many cations as this one. What HSE06 adds to the blank is taken from a blank with eight. No cell was tested for whether bonds still join the silica to the hafnia.", "check_against_measurements": "At this dose the method failed its check. With La, Al and Y, mean shifts from the blank were 0.165 V off, where predicting no shift gives 0.166, though the three came out in the measured order. From the stack with no layer, which wasn't the check's zero, they were 0.05 V off. The measured values were interpolated or scaled from other doses, and the other elements and quantities are unchecked at this one. No measured shift was compared for Sn.", "limits": "There is no silicon channel, gate metal or fixed charge, and the layer was put at the interface by hand. The potentials have no explicit long-range electrostatics. PET-MAD's energies favour large dipoles more than r²SCAN's do, so it probably exaggerates differences between layers. The slab's free faces can set its gap. The melt's height is fixed by an assumed volume for each oxide, which the added thickness mostly repeats.", "note": "This is one small glass. Its step scatters from glass to glass by 0.6 to 1.2 V, depending on the layer, so only the mean of many is a prediction. A state's shares are as the DFT code divides it among the atoms, and another division would give other shares.", "zero_of_the_shifts": "The blank only adds HfO₂ to HfO₂, which should shift nothing, yet its vacuum step lies 0.21 ± 0.05 V from that of the stack with no layer, for an unknown cause. So the zero of these shifts is unsure by about that much, and those from the blank were mostly more negative than the measured ones. This layer's mean shift is negative from the blank and positive from the stack with no layer, so the calculation doesn't show which way it moves a threshold.", "threshold_shift_of_all_cells_V": {"mean": -0.082, "standard_error": 0.066, "cells": 118, "mean_from_the_stack_with_no_layer": 0.111}, "r2SCAN": {"vacuum_step_hafnia_less_silica_eV": -0.918, "slab_gap_eV": 2.741, "highest_filled_state_shares": {"O": 0.95, "Si": 0.0, "Hf": 0.05, "Sn": 0.0}, "lowest_empty_state_shares": {"O": 0.59, "Si": 0.02, "Hf": 0.06, "Sn": 0.33}, "threshold_shift_V": -0.874, "largest_force_left_eV_per_angstrom": 0.105, "dopants": {"Sn": {"effective_coordination_number": 4.69, "oxygen_bond_angstrom": 2.021, "share_of_its_oxygens_on_Si": 0.24, "share_of_its_oxygens_on_Hf": 0.76}}, "Si_O_Si_bridges": 43, "oxygens_on_one_Si": 10, "O_O_bonds": 0}, "structure_from_the_learned_potentials": {"cell_angstrom": [10.5, 10.5, 28.0], "elements": "O Si O O O O O O O O O O O Si Si Si O O Si Si O O O O Si Si O Si Si O Si O Si O O O O Si O Si Si O O O Si O O O O O Si O O O O O O O Si O Si O Si O O Si Si Si Si O O O O Hf O O O Hf O O O Hf O O Hf O O Hf Hf O O Hf O O O O Hf O O O O Hf Hf O Hf O Hf Hf O Hf O O O Hf O O Hf O O Hf O O O Hf Hf O Hf O O O O Hf Hf O O Hf O O O O O Hf O O O O O O Sn Sn O O Sn O Sn O", "tags": "100110001110111100110010000011100110110001111101011010011110000111001100121121222111221122211111122121222221211212221121221121112212211221112221111111111111", "positions_angstrom": [[9.113, 6.965, 12.17], [8.002, 7.991, 6.057], [7.133, 3.147, 7.428], [7.858, 6.533, 9.494], [2.541, 5.98, 11.115], [8.863, 3.274, 5.52], [6.727, 7.056, 5.67], [1.797, 2.548, 8.507], [1.73, 6.125, 13.596], [2.623, 2.852, 12.926], [5.787, 7.456, 16.506], [3.029, 1.208, 6.593], [9.306, 9.519, 12.568], [4.987, 0.084, 12.061], [2.365, 5.89, 15.06], [3.654, 3.516, 13.939], [7.755, 9.486, 5.395], [6.931, 1.698, 5.171], [6.375, 4.454, 13.422], [2.204, 1.272, 13.042], [6.109, 5.636, 7.803], [7.339, 0.576, 7.531], [0.047, 3.017, 10.545], [2.779, 5.827, 8.408], [5.842, 5.8, 6.216], [6.678, 1.872, 8.298], [9.803, 2.257, 7.976], [6.895, 0.259, 5.972], [4.623, 8.929, 9.434], [2.218, 8.056, 17.43], [2.234, 7.046, 12.331], [10.271, 7.116, 8.188], [10.006, 3.238, 6.657], [0.772, 1.116, 12.36], [3.445, 0.496, 12.326], [5.298, 10.439, 5.975], [5.016, 5.874, 10.056], [7.173, 2.277, 11.451], [10.113, 4.796, 7.103], [2.876, 5.554, 6.809], [8.895, 7.682, 8.846], [7.012, 2.172, 9.842], [8.627, 1.641, 11.802], [5.115, 9.888, 10.636], [9.889, 8.303, 11.665], [1.257, 6.121, 16.206], [8.03, 8.326, 7.641], [6.534, 6.123, 13.598], [1.516, 6.285, 6.224], [2.112, 0.797, 14.571], [10.169, 1.579, 11.305], [4.183, 9.732, 8.14], [5.958, 1.405, 12.125], [0.881, 2.665, 6.008], [4.234, 6.1, 6.085], [9.438, 8.544, 10.11], [7.004, 0.775, 15.426], [3.403, 7.968, 9.831], [3.435, 6.335, 9.821], [3.01, 3.944, 6.615], [10.464, 6.344, 6.764], [6.355, 4.455, 5.4], [4.367, 0.51, 7.178], [4.76, 4.397, 13.195], [0.043, 0.735, 9.922], [6.266, 6.478, 9.156], [2.219, 2.569, 6.927], [7.271, 3.165, 5.815], [0.369, 2.166, 9.172], [5.881, 8.04, 9.013], [9.401, 7.14, 5.758], [5.075, 1.674, 8.081], [7.569, 7.09, 19.053], [9.157, 10.037, 22.401], [10.312, 9.422, 15.429], [9.188, 1.79, 16.997], [5.657, 8.573, 21.008], [0.551, 1.277, 15.802], [2.157, 0.796, 20.821], [2.158, 3.321, 21.01], [7.408, 0.83, 22.777], [4.977, 7.807, 14.374], [2.132, 2.101, 17.096], [7.658, 8.449, 14.86], [7.406, 7.455, 21.298], [3.906, 6.081, 22.769], [5.888, 2.831, 17.446], [3.844, 3.108, 17.043], [2.158, 10.038, 22.403], [3.908, 8.889, 22.829], [9.155, 0.79, 20.818], [5.558, 0.917, 18.667], [7.457, 1.565, 19.13], [2.937, 4.33, 15.164], [0.774, 10.461, 17.613], [9.525, 1.382, 14.464], [5.045, 0.534, 15.113], [3.908, 0.831, 22.773], [2.158, 8.571, 21.01], [3.734, 10.03, 18.891], [5.658, 6.047, 20.816], [2.143, 6.218, 18.588], [3.907, 2.206, 21.302], [9.157, 3.316, 21.013], [5.657, 4.79, 22.398], [7.404, 3.64, 22.828], [3.906, 7.457, 21.299], [10.226, 4.733, 16.272], [7.406, 8.889, 22.824], [4.224, 8.514, 17.636], [3.892, 2.18, 19.113], [0.408, 3.638, 22.828], [0.357, 4.916, 18.343], [5.658, 10.039, 22.401], [9.159, 8.568, 21.01], [0.404, 6.079, 22.778], [9.285, 0.782, 18.71], [3.876, 7.216, 19.133], [9.161, 6.04, 20.817], [2.233, 0.901, 18.721], [2.152, 6.045, 20.819], [3.908, 3.64, 22.827], [9.226, 7.03, 16.919], [0.239, 8.508, 17.163], [0.407, 7.451, 21.303], [3.686, 6.711, 15.342], [7.432, 8.142, 17.357], [6.144, 9.549, 18.061], [0.408, 8.887, 22.829], [7.407, 6.082, 22.769], [8.963, 9.449, 17.955], [2.157, 4.789, 22.401], [7.406, 2.203, 21.303], [0.303, 7.377, 19.113], [3.243, 4.753, 17.89], [0.408, 2.203, 21.302], [5.657, 3.323, 21.007], [3.622, 7.738, 12.856], [6.911, 3.732, 14.745], [0.428, 1.827, 19.281], [5.66, 0.797, 20.821], [9.157, 4.788, 22.401], [0.405, 0.828, 22.773], [0.484, 3.211, 15.464], [4.401, 2.449, 14.905], [7.046, 3.781, 12.083], [4.25, 9.245, 15.57], [5.483, 9.73, 13.369], [7.549, 2.771, 16.367], [9.19, 5.926, 18.76], [8.437, 4.436, 17.284], [9.361, 5.32, 14.606], [8.406, 6.803, 13.954], [1.008, 8.048, 11.883], [8.722, 10.148, 14.373], [4.458, 0.908, 16.922]]}, "structure_after_r2SCAN": {"cell_angstrom": [10.5, 10.5, 28.0], "elements": "O Si O O O O O O O O O O O Si Si Si O O Si Si O O O O Si Si O Si Si O Si O Si O O O O Si O Si Si O O O Si O O O O O Si O O O O O O O Si O Si O Si O O Si Si Si Si O O O O Hf O O O Hf O O O Hf O O Hf O O Hf Hf O O Hf O O O O Hf O O O O Hf Hf O Hf O Hf Hf O Hf O O O Hf O O Hf O O Hf O O O Hf Hf O Hf O O O O Hf Hf O O Hf O O O O O Hf O O O O O O Sn Sn O O Sn O Sn O", "tags": "100110001110111100110010000011100110110001111101011010011110000111001100121121222111221122211111122121222221211212221121221121112212211221112221111111111111", "positions_angstrom": [[9.073, 6.65, 12.106], [8.002, 7.991, 6.057], [7.133, 3.147, 7.428], [7.848, 6.522, 9.47], [2.473, 5.88, 11.069], [8.863, 3.274, 5.52], [6.727, 7.056, 5.67], [1.797, 2.548, 8.507], [1.535, 5.913, 13.528], [2.478, 2.502, 12.938], [5.567, 6.984, 16.475], [3.029, 1.208, 6.593], [9.029, 9.152, 12.652], [5.104, -0.207, 12.161], [2.13, 5.611, 14.997], [3.483, 3.217, 13.96], [7.755, 9.486, 5.395], [6.931, 1.698, 5.171], [6.262, 4.104, 13.462], [2.141, 0.919, 13.12], [6.109, 5.636, 7.803], [7.339, 0.576, 7.531], [0.144, 2.807, 10.611], [2.779, 5.827, 8.408], [5.842, 5.8, 6.216], [6.678, 1.872, 8.298], [9.803, 2.257, 7.976], [6.895, 0.259, 5.972], [4.562, 8.888, 9.42], [1.975, 7.629, 17.443], [2.11, 6.868, 12.332], [10.271, 7.116, 8.188], [10.006, 3.238, 6.657], [0.854, 0.644, 12.204], [3.659, 0.254, 12.828], [5.298, 10.439, 5.975], [5.004, 5.858, 10.066], [7.242, 2.021, 11.465], [10.113, 4.796, 7.103], [2.876, 5.554, 6.809], [8.895, 7.682, 8.846], [7.008, 2.066, 9.858], [8.711, 1.379, 11.706], [4.948, 9.833, 10.661], [9.771, 8.075, 11.707], [0.975, 5.809, 16.104], [8.03, 8.326, 7.641], [6.412, 5.773, 13.582], [1.516, 6.285, 6.224], [1.884, 0.419, 14.61], [10.254, 1.314, 11.233], [4.183, 9.732, 8.14], [6.117, 1.065, 12.177], [0.881, 2.665, 6.008], [4.234, 6.1, 6.085], [9.391, 8.477, 10.164], [6.755, 0.427, 15.34], [3.352, 7.92, 9.814], [3.415, 6.291, 9.831], [3.01, 3.944, 6.615], [10.464, 6.344, 6.764], [6.355, 4.455, 5.4], [4.367, 0.51, 7.178], [4.647, 4.019, 13.202], [0.079, 0.597, 9.769], [6.252, 6.468, 9.162], [2.219, 2.569, 6.927], [7.271, 3.165, 5.815], [0.387, 2.09, 9.151], [5.854, 8.03, 9.036], [9.401, 7.14, 5.758], [5.075, 1.674, 8.081], [7.326, 6.58, 19.045], [8.907, 9.528, 22.396], [10.018, 9.017, 15.446], [8.881, 1.248, 16.957], [5.407, 8.064, 21.002], [0.287, 0.868, 15.82], [1.907, 0.287, 20.816], [1.908, 2.813, 21.004], [7.158, 0.321, 22.771], [4.872, 7.422, 14.394], [1.942, 1.62, 17.087], [7.459, 8.02, 14.91], [7.156, 6.946, 21.292], [3.656, 5.572, 22.763], [5.672, 2.453, 17.524], [3.631, 2.674, 17.096], [1.908, 9.53, 22.397], [3.658, 8.38, 22.823], [8.905, 0.282, 20.812], [5.319, 0.428, 18.653], [7.218, 1.068, 19.121], [2.658, 4.057, 15.067], [0.511, 10.0, 17.62], [9.389, 0.964, 14.382], [4.758, 0.176, 15.016], [3.658, 0.322, 22.767], [1.908, 8.062, 21.005], [3.487, 9.589, 18.783], [5.408, 5.538, 20.81], [1.903, 5.789, 18.608], [3.657, 1.697, 21.296], [8.907, 2.808, 21.007], [5.407, 4.281, 22.392], [7.154, 3.132, 22.822], [3.656, 6.948, 21.294], [9.983, 4.388, 16.209], [7.156, 8.38, 22.819], [3.985, 8.033, 17.587], [3.647, 1.7, 19.099], [0.159, 3.129, 22.822], [0.139, 4.492, 18.286], [5.408, 9.531, 22.396], [8.909, 8.059, 21.004], [0.155, 5.57, 22.772], [9.042, 0.29, 18.704], [3.651, 6.763, 19.118], [8.911, 5.531, 20.811], [1.965, 0.439, 18.714], [1.902, 5.536, 20.813], [3.658, 3.131, 22.822], [8.99, 6.55, 16.912], [-0.007, 8.044, 17.126], [0.157, 6.942, 21.297], [3.458, 6.411, 15.318], [7.199, 7.656, 17.361], [5.903, 9.057, 18.055], [0.158, 8.379, 22.823], [7.157, 5.573, 22.763], [8.722, 8.951, 17.969], [1.907, 4.28, 22.395], [7.156, 1.694, 21.297], [0.051, 6.907, 19.108], [2.958, 4.344, 17.836], [0.158, 1.694, 21.296], [5.407, 2.814, 21.001], [3.508, 7.505, 12.874], [6.716, 3.371, 14.804], [0.163, 1.371, 19.264], [5.41, 0.288, 20.815], [8.907, 4.279, 22.396], [0.155, 0.319, 22.767], [0.239, 2.81, 15.533], [4.164, 2.163, 14.99], [7.032, 3.482, 12.158], [4.113, 8.877, 15.522], [5.618, 9.301, 13.346], [7.29, 2.36, 16.413], [8.96, 5.444, 18.758], [8.249, 3.964, 17.293], [9.119, 4.945, 14.529], [8.287, 6.502, 13.862], [0.898, 7.903, 11.921], [8.411, 9.811, 14.425], [4.35, 0.517, 16.858]]}, "run_times": ["melt and quench of 2 cells with the learned potential PET-MAD, 64 runs (156 atoms): 2,024 to 5,084 s each on 4 vCPUs (AMD EPYC, Intel Xeon).", "r²SCAN relaxation, 128 runs (156 atoms): 91 to 918 s each on 16 vCPUs (AMD EPYC, Intel Xeon).", "HSE06 single point, 4 runs (156 atoms): 401 to 711 s each on 16 vCPUs (AMD EPYC, Intel Xeon)."]}